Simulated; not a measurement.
{"formula": "Tl2VBr2Cl4", "space_group": "C2/m", "property": "band gap", "method": {"name": "HSE06, without phonons or spin–orbit coupling, but for the values that name the coupling", "program": "dft", "known_error": "In our tests on 44 magnetic insulators of 3d metals, HSE06 missed the measured gap, mostly an edge of absorption, by 0.7 eV on average, and was usually too wide."}, "notes": ["Whether the gap is direct is judged in the zone of the magnetic cell, which is twice as large as the crystal's primitive cell and folds its bands.", "HSE06 can hold up moments and open a false gap in a compound that is really a metal, as many with one d electron or a mixed valence are.", "That is with the moments along c, and is only an estimate, since a magnet's band edges may be other states in the two methods.", "The remaining notes are on the crystal's structure and ground state.", "r²SCAN+U+rVV10 can choose the wrong magnetic order, or give one to a crystal that really has none.", "A U can give moments to a compound with one d electron that really has none, as it does the metal SrVO₃, and VO₂, whose ions really pair.", "With a U, an order of the d orbitals can distort a crystal far more than it really does."], "values": {"band_gap_eV": 1.49, "gap_type": "indirect", "least_direct_gap_eV": 1.73, "band_gap_with_spin_orbit_eV": 1.48, "sizes_of_the_largest_moments_within_atomic_spheres_μB": {"V": 0.96}}, "structure": {"cell": {"a": 9.549, "b": 10.354, "c": 6.787, "beta": 134.57}, "sites": [["Tl", "4g", 0, 0.2477, 0], ["V", "2c", 0, 0, 0.5], ["Br", "4h", 0, 0.243, 0.5], ["Cl", "4i", 0.2025, 0, 0.4296], ["Cl", "4i", 0.2682, 0, 0.9713]], "relaxed_in": "r²SCAN+U+rVV10 (U = 1 eV on V)", "starting_structure": "a calculated one, made by putting other elements into a structure from the Materials Project or the Crystallography Open Database and relaxing it with the learned potential PET-OMat"}, "ground_state": {"method": "r²SCAN+U+rVV10", "program": "dft", "energy_above_hull_meV_per_atom": 25, "band_gap_eV": 0.66, "band_gap_with_spin_orbit_eV": 0.65, "magnetic_order": "antiferromagnetic"}, "notes_on_the_results": {"notes": ["The gap with spin–orbit coupling is HSE06's, less the 0.01 eV that the coupling takes from the gap in r²SCAN+U+rVV10 on this structure.", "The remaining notes are on the crystal's structure and ground state.", "The crystal's relaxation began in space group Fmmm with 9 atoms in the primitive cell, and didn't keep that symmetry."]}, "run_times": {"this_property": ["HSE06 single point with band energies (18 atoms, 18 k-points, bands at 7 k-points, spin-polarised): 1.7 min on 16 vCPUs (Intel Xeon)."]}}